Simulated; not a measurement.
{"material": "amorphous Si₆₅Ca₁₉B₁₆ oxynitride with 38% N", "nominal_atomic_percent": {"B": 6.52, "Ca": 7.74, "N": 22.51, "O": 36.73, "Si": 26.49}, "how_its_cells_were_made": "The learned potential PET-MAD-S 1.6 cooled 6 melts of about 100 atoms (starting temperature 3900 to 4400 K) at 110 to 120 K/ps, with its pressure corrected to DFT's, to 45% of their starting temperature, and then to 300 K in a few ps. VASP, in r²SCAN+rVV10 without spin, then relaxed each glass's atoms and volume at 0 K. Springs kept the hot anions from pairing. So fast a quench leaves more disorder than a real glass has, and the composition may really crystallise or unmix.", "cell": "Number 6 of 6. One cell's values scatter about the glass's.", "atoms_in_the_cell": {"B": 6, "Ca": 8, "N": 22, "O": 36, "Si": 26}, "structure": {"method": "A learned potential's quench, last relaxed in r²SCAN+rVV10 by our DFT code.", "cubic_cell_side_angstrom": 10.787, "positions_angstrom": {"B": [[8.33, 7.56, 6.99], [10.05, 5.63, 10.32], [6.38, 0.56, 4.11], [4.92, 1.99, 6.9], [6.47, 2.06, 2.83], [6.52, 10.52, 9.4]], "Ca": [[5.54, 8.37, 5.64], [2.18, 8.58, 10.55], [7.87, 0.97, 6.52], [0.44, 0.38, 4.1], [7.37, 2.06, 10.28], [10.08, 8.05, 4.46], [5.06, 4.95, 7.7], [9.53, 9.14, 9.43]], "N": [[3.27, 9.99, 8.89], [5.0, 7.05, 9.06], [6.76, 9.23, 10.06], [10.35, 6.77, 2.49], [4.5, 4.77, 3.13], [5.32, 1.39, 3.41], [9.64, 5.1, 9.0], [3.91, 1.84, 7.94], [7.39, 5.03, 3.83], [3.64, 3.39, 1.32], [1.78, 0.45, 6.71], [5.76, 5.86, 5.62], [9.74, 3.83, 2.4], [9.7, 2.37, 10.54], [3.37, 9.05, 6.13], [5.45, 5.38, 0.45], [6.63, 3.2, 1.93], [2.74, 4.82, 7.78], [7.54, 1.24, 3.44], [9.57, 7.55, 7.58], [4.15, 7.91, 0.97], [6.99, 4.17, 9.28]], "O": [[2.91, 6.22, 10.4], [10.43, 0.59, 8.62], [2.01, 3.91, 10.06], [5.79, 7.14, 3.21], [8.16, 7.1, 5.63], [7.97, 0.02, 1.08], [6.13, 2.4, 6.79], [1.01, 6.46, 8.9], [2.86, 0.2, 4.02], [0.06, 9.0, 0.64], [6.07, 9.4, 2.08], [0.9, 9.27, 7.78], [9.83, 6.96, 10.55], [0.23, 5.21, 6.69], [9.3, 9.91, 3.43], [9.95, 10.77, 6.09], [2.74, 2.69, 3.67], [1.19, 2.45, 1.28], [6.36, 10.51, 5.13], [1.26, 9.07, 4.29], [8.01, 5.18, 0.99], [8.85, 2.64, 8.04], [8.35, 8.26, 1.3], [3.96, 8.75, 3.6], [0.63, 2.95, 8.16], [4.02, 1.78, 5.68], [10.01, 1.23, 2.24], [7.12, 8.07, 7.56], [2.99, 1.4, 10.43], [8.06, 4.75, 6.75], [7.47, 6.76, 9.86], [7.48, 0.21, 8.61], [5.47, 0.59, 9.81], [1.83, 3.04, 6.03], [0.05, 4.99, 0.44], [1.58, 4.87, 2.69]], "Si": [[2.66, 1.84, 6.74], [2.46, 2.78, 0.3], [5.68, 5.68, 3.93], [8.05, 4.32, 2.38], [4.46, 6.7, 10.64], [0.26, 10.71, 7.24], [0.05, 5.22, 2.1], [2.54, 9.73, 7.41], [2.19, 5.33, 9.27], [1.35, 4.1, 7.17], [2.97, 4.04, 2.78], [10.34, 2.55, 1.29], [10.48, 6.19, 7.93], [7.44, 5.58, 5.49], [4.91, 8.26, 2.37], [7.0, 5.35, 10.5], [3.89, 0.69, 9.27], [10.2, 2.22, 8.97], [5.12, 4.17, 1.59], [9.93, 7.77, 1.21], [8.35, 4.22, 8.29], [3.78, 1.52, 4.04], [8.7, 0.32, 2.57], [6.48, 7.79, 9.11], [7.22, 9.34, 0.94], [2.81, 9.37, 4.58]]}}, "density": {"method": "The volume that VASP's r²SCAN+rVV10 gave after the learned potential's quench.", "known_error": "It was 4% from the measured density (root mean square) in 45 oxide glasses and dense films.", "g_per_cm3": 2.65}, "thermal_conductivity": {"method": "Calculated by the harmonic theory of Allen and Feldman, in r²SCAN+rVV10 without spin, by our plane-wave PAW DFT code. That relaxed the cell's atoms again at its volume, to 0.003 eV/Å, and found its force constants by perturbation theory, at 500 eV and Γ. They were interpolated to 4×4×4 wavevectors, with the long-ranged forces of the Born charges. A mode's diffusivity sums its couplings to the others by the heat flux, and we gave that sum's delta function a Gaussian's standard deviation of 1.6 meV, which is four spacings of the lower half of the modes. The modes have Bose–Einstein statistics, and the structure is frozen at every temperature. Anharmonicity, the long free paths of sound waves, any electrons' heat and a film's interfaces are left out.", "known_error": "It usually reads low, and it failed its check on films. For about 55 bulk oxide glasses at room temperature, it gave a median 0.8 of the measured value, and 0.65 to 1.1 for eight in ten. About a quarter of those were measured as diffusivities, which we multiplied by our own heat capacities. For 19 oxide and nitride films the median was 0.8 too, but that range was 0.5 to 1.6, and it predicted the changes between one laboratory's films no better than assuming none. In–Zn and In–Ga–Zn oxides read 0.45 to 0.75, and no oxide of Hf or Zr could be checked. Other temperatures are nearly unchecked, and the cold values can be much lower still, as Si₃N₄'s was at 100 K.", "at_300_k_w_per_m_k": 0.852, "along_x_y_and_z_at_300_k_w_per_m_k": [0.986, 0.723, 0.846], "by_temperature_w_per_m_k": {"100 K": 0.395, "150 K": 0.569, "200 K": 0.693, "250 K": 0.783, "300 K": 0.852, "400 K": 0.945, "500 K": 1.0, "600 K": 1.04}}, "dielectric_response": {"method": "Perturbation theory in r²SCAN+rVV10 by our DFT code, on a shifted 2×2×2 mesh, with the ions' part from the harmonic modes at Γ. One soft mode can dominate that part in a cell.", "known_error": "These weren't themselves checked against measurements. In 356 oxide cells both constants were a median 2% above those of a method in VASP, whose static constant erred by about 25% against measured oxides. That one was 1.6 to 1.8 times too high for five of nine films with much La or Zr, and only 0.4 to 0.6 of the four highest measured constants, those of Nb₂O₅, SrTa₂O₆, LaLuO₃ and a bismuth borate.", "electronic_dielectric_constant": 2.95, "static_dielectric_constant": 7.18, "mean_born_charges_e": {"B": 2.0, "Ca": 2.41, "N": -2.11, "O": -1.84, "Si": 3.14}}, "run_times": ["r²SCAN+rVV10 relaxation, perturbation theory with a field and Allen–Feldman sums in our DFT code (98 atoms): 391 s on 16 vCPUs (AMD EPYC)."]}